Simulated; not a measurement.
{"formula": "Rb2U3NpO12", "space_group": "R-3m", "property": "relaxed structure and formation energy", "method": {"name": "r²SCAN", "program": "dft", "known_error": "On compounds of Pa to Cm in our tests, with or without rVV10, it missed over 50 measured formation enthalpies by 0.07 to 0.08 eV per atom and 147 volumes by 2.2% on average."}, "notes": ["A learned potential took the relaxation's first steps, and DFT finished it. No distortion of lower symmetry was looked for, except any that an order of spins or orbitals brings, so the crystal may be unstable against one.", "The values with spin–orbit coupling rest on a further run, with no atom moved and the spins started along c. All the others leave it out. With Pa to Cm we haven't tested the coupling's effect on the formation energy against measurement, and it can differ much between functionals and between programs.", "The hull is built from a list of measured and predicted phases of these elements, in the same method. Most of those were relaxed by a learned potential and then loosely by DFT, which in a few left the potential's cell as it was.", "In our tests the cohesive energies of Th to Cm missed by up to 1 eV per atom.", "The states at the Fermi level are averaged over about 0.1 eV.", "A label such as O1 counts that element's sites, in the structure's order.", "The formation energy is relative to bcc Rb, α-U, α-Np and O₂ molecules.", "Our list of phases has no other structure of this formula, so none was compared.", "A partly filled 5f shell has several states in r²SCAN, and a calculation can end in one that is up to 0.1 eV per atom above the lowest, with another gap and another ranking of the magnetic orders.", "The moments on uranium and neptunium are the spins alone, without the orbital moment, which opposes the spin and is usually as large or larger. The real moments on uranium and neptunium, and their order, may be quite different, or they may vanish.", "Uranium and neptunium have no stable isotopes, so this crystal is radioactive.", "r²SCAN can give a metal moments that are too large, or that the real one lacks, and can choose the wrong order."], "caution": "Some of these results are doubtful; see the notes after them.", "values": {"formation_energy_eV_per_atom": -3.148, "energy_above_hull_meV_per_atom": 60, "cohesive_energy_eV_per_atom": 6.28, "band_gap_eV": 0.0, "states_at_fermi_level_per_eV_per_atom": 0.62, "unenhanced_sommerfeld_coefficient_mJ_per_K2_per_mol_of_atoms": 1.47, "density_g_per_cm3": 6.33, "volume_Å3_per_atom": 19.14, "magnetic_order": "ferrimagnetic", "kind_of_order_is_decided_in_this_method": false, "net_moment_μB_per_formula_unit": 1.0, "formation_energy_with_spin_orbit_eV_per_atom": -3.2, "band_gap_with_spin_orbit_eV": 0.0, "states_at_fermi_level_with_spin_orbit_per_eV_per_atom": 0.62, "dimensions_of_bonding": 3, "is_polar": false, "nearest_neighbours_Å": {"Np–O": 2.06, "U–O": 2.11, "Rb–O": 3.34}, "neighbours": {"Rb": "18 O at 3.34 to 4.09 Å", "U": "6 O (4 at 2.11 and 2 at 2.14 Å) [UO₆ octahedron]", "Np": "6 O at 2.06 Å [NpO₆ octahedron]", "O1": "2 U at 2.11 Å (137° apart) and 2 Rb at 3.34 and 3.92 Å", "O2": "1 Np at 2.06 Å, 1 U at 2.14 Å and 1 Rb at 3.52 Å"}, "shortest_distances_of_other_pairs_Å": {"U–U": 3.93, "U–Np": 3.94}, "lowest_mixture_of_other_formulas": [{"formula": "Rb2U2O7", "space_group": "Imma", "share_of_atoms": 0.611, "formation_energy_eV_per_atom": -3.064, "structure_is_by_analogy": true}, {"formula": "U3O8", "space_group": "Cmcm", "share_of_atoms": 0.204, "formation_energy_eV_per_atom": -3.439}, {"formula": "Np2O5", "space_group": "C2/c", "share_of_atoms": 0.13, "formation_energy_eV_per_atom": -3.315, "structure_is_from": "the Materials Project"}, {"formula": "NpO2", "space_group": "Fm-3m", "share_of_atoms": 0.056, "formation_energy_eV_per_atom": -3.689, "structure_is_from": "the Materials Project"}], "energy_above_that_mixture_meV_per_atom": 60}, "structure": {"cell": {"a": 7.856, "c": 19.343}, "sites": [["Rb", "6c", 0, 0, 0.3809], ["U", "9d", 0.5, 0, 0.5], ["Np", "3a", 0, 0, 0], ["O", "18h", 0.1287, 0.8713, 0.19], ["O", "18h", 0.1248, 0.8752, 0.9399]], "relaxed_in": "r²SCAN", "before_relaxation": {"source": "a calculated one from the Alexandria database", "space_group": "R-3m", "cell": {"a": 7.935, "c": 19.327}, "sites": [["Rb", "6c", 0, 0, 0.373], ["U", "9d", 0.5, 0, 0.5], ["Np", "3a", 0, 0, 0], ["O", "18h", 0.1273, 0.8727, 0.1891], ["O", "18h", 0.1278, 0.8722, 0.9384]]}}, "notes_on_the_results": {"notes": ["Through its 6 O, U shares corners with 4 U (U–O–U 137°) and 2 Np. Through its 6 O, Np shares corners with 6 U. That count leaves out Rb.", "The Rb₂U₂O₇ in the mixture lies 12 meV per atom below a measured form, which is in space group P2_1/c (COD 1529012).", "The magnetic order is undecided, since the lowest states are too close to rank with confidence.", "Any gap is under 0.05 eV. Its Fermi level lies about 0.2 eV above a gap of about 1.2 eV, with 2 electrons between them for every 18 atoms, and less than 0.1 eV below a gap of about 0.7 eV, with 1 hole between them for every 18 atoms. r²SCAN puts the filled 5f levels of uranium and neptunium too high and the empty ones too low, which can close a gap, and then makes its magnetic order unreliable. Such salts are usually insulators, so the real crystal may well have a gap."]}, "run_times": {"relaxation_and_ground_state": ["The learned potential PET-OMat, first guess at the structure, which DFT may not use (18 atoms): 10 s on 4 vCPUs (Intel Xeon).", "r²SCAN single point, 6 runs (18 atoms): from 34 s (4×4×4 k-mesh, light settings) to 1.8 min (4×4×4 k-mesh, spin-polarised, light settings) on 4 vCPUs (Intel Xeon), summing to 7.8 min.", "r²SCAN single point, 27 runs: from 25 s (18 atoms, 50 k-points, spin-polarised, light settings) to 16 min (36 atoms, 32 k-points, spin-polarised, light settings) on 16 vCPUs (Intel Xeon), summing to 76 min.", "r²SCAN relaxation, 2 runs (18 atoms, 5×5×5 k-mesh): 2.7 min (13 steps) and 6.3 min (spin-polarised, 14 steps) on 16 vCPUs (Intel Xeon).", "r²SCAN single point with band energies, 2 runs (18 atoms, 400 k-points, spin-polarised): 1.9 min (bands at 101 k-points) and 2.1 min (bands at 27 k-points) on 16 vCPUs (Intel Xeon).", "r²SCAN single point with density of states (18 atoms, 4×4×4 k-mesh, 8×8×8 k-mesh for the density of states, spin-polarised): 63 s on 16 vCPUs (Intel Xeon).", "r²SCAN+SOC single point with density of states (18 atoms, 4×4×4 k-mesh, 8×8×8 k-mesh for the density of states): 7.5 min on 16 vCPUs (Intel Xeon).", "Together these used 26 vCPU-hours."]}}